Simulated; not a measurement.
{"formula": "LaAu3Zn9", "space_group": "C2/m", "property": "orbital make-up of the electronic states", "method": {"name": "r²SCAN, with Löwdin's projections of the states", "program": "our DFT code", "known_error": "In our tests on 61 crystals, our DFT code and VASP agreed within 0.05 eV on a centre and 1 point on a share nine times in ten, but another choice of orbitals often changes a share by 10 to 60% of itself, and typically moves a centre by 0.1 eV, or by 0.3 for an early metal's d and 0.7 for a metal's p."}, "notes": ["Our DFT code projects the states on free atoms' orbitals, made orthogonal by Löwdin's method, and our own script averages over energy, so counts and shares are approximate.", "A shell's centre is the mean energy of the middle 80% of its filled states, over all its element's atoms, and its marks are the means around their 10% and 90% points. Its count includes its share of the bonds, so a formally empty shell has one too.", "In our tests against measurement (in arXiv:1505.05245 and arXiv:2007.11150), r²SCAN put the d states of Zn and Cd 1.6 to 3.2 eV too high.", "Energies are from the Fermi level, and states are counted down to −12 eV, or −17 for La 5d and Zn 3d. A shell may have gaps between its marks, so its centre is a mean and needn't be a level. Weight in a distant band can pull a mark far out, and the centre too.", "Densities of states are of both spins, and are converged to about 5%, except beside narrow peaks and in dips. Those at the Fermi level are averaged over about 0.1 eV, so beside a steep edge they take in its tail.", "The d shell of La is wide enough to take in part of the neighbours' states, so its weight in the filled states and at the Fermi level can be too high.", "The f shell of La is empty in the free atom, so its count is mixed in from other states, and its weight in the filled states and at the Fermi level depends much on the projection.", "These states are calculated without spin–orbit coupling, which would split Au 5d."], "caution": "Some of these results are doubtful; see the notes after them.", "structure": {"cell": {"a": 5.37, "b": 12.814, "c": 6.924, "beta": 112.94}, "sites": [["La", "2a", 0, 0, 0], ["Au", "2c", 0, 0, 0.5], ["Au", "4e", 0.25, 0.25, 0], ["Zn", "2d", 0, 0.5, 0.5], ["Zn", "8j", 0.1055, 0.3903, 0.2243], ["Zn", "8j", 0.1962, 0.1786, 0.3625]], "relaxed_in": "r²SCAN", "starting_structure": "a calculated one from the Alexandria database"}, "values": {"filled_shells": {"La 5d": {"electrons_per_atom": 3.1, "centre_eV": -2.12, "lower_mark_eV": -6.8, "upper_mark_eV": -0.2}, "La 4f": {"electrons_per_atom": 0.2, "centre_eV": -2.06, "lower_mark_eV": -6.3, "upper_mark_eV": -0.2}, "Au 5d": {"electrons_per_atom": 9.7, "centre_eV": -5.24, "lower_mark_eV": -7.2, "upper_mark_eV": -3.7}, "Zn 3d": {"electrons_per_atom": 10.0, "centre_eV": -7.54, "lower_mark_eV": -8.1, "upper_mark_eV": -6.9}}, "states_at_the_fermi_level_per_eV_per_atom": 0.4, "mean_states_per_eV_per_atom_in_ranges_from_the_fermi_level": {"−1.5 to 0 eV": 0.38, "−0.3 to 0 eV": 0.42, "0 to 0.3 eV": 0.36, "0 to 1.5 eV": 0.28}, "shares_at_the_fermi_level_percent": {"La 5d": 27, "Au 5d": 6, "La 4f": 2, "Zn 3d": 1, "the rest": 63}, "states_at_the_fermi_level_per_eV_per_atom_of_its_element": {"La 5d": 1.44, "La 4f": 0.098, "Au 5d": 0.11, "Zn 3d": 0.008}}, "ground_state": {"method": "r²SCAN", "program": "our DFT code", "energy_above_hull_meV_per_atom": 99, "magnetic_order": "none"}, "notes_on_the_results": {"notes": ["Within 1.5 eV of the Fermi level the density of states, per eV and atom and averaged over about 0.1 eV, is highest (0.43) at −0.20 eV. Within 1.5 eV of the Fermi level it is lowest (0.22) at +0.70 eV.", "The rest of the states lies in shells that aren't named, such as most elements' outer s, or in no orbital, as between the atoms. At the Fermi level it is so large that the named shells are a poor description. Most metals' empty p shells aren't projected on, so their neighbours' counts and shares take in part of that weight."]}, "run_times": {"this_property": ["Our DFT code, r²SCAN single point with density of states (13 atoms, 384 k-points, 2,156-point k-mesh for the density of states): 3.0 min on 16 vCPUs (Intel Xeon)."]}}